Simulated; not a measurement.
{"formula": "C19H20O", "space_group": "Cmc2_1", "property": "point defect", "of": {"defect": "O vacancy"}, "method": {"name": "r²SCAN+rVV10 supercell at one k-point, searched from several starting structures in PBEsol, corrected for its size, and set against HSE06's band edges", "program": "VASP 6.6.1, with our DFT code for the band edges and the permittivity, and pydefect 0.10.1 for the correction", "known_error": "Seven anion vacancies' levels were 0.6 eV from measured ones on average; formation energies were 0.5 eV off for Schottky and Frenkel pairs, nearly all in halides, and a like calculation of neutral oxygen vacancies was 0.8 eV off."}, "notes": ["Charges from +2 to −2 were calculated, in a supercell of 160 atoms whose images lie 12.3 Å apart. There, at one mean-value k-point, away from Γ, VASP relaxed eleven defect structures with PBEsol, and then, with r²SCAN+rVV10, the best at each charge that the defect held. A relaxation stops, often at its first step in the second functional, once it is predicted to gain under 4 meV more in the first or 8 meV in the second, and that gain is counted. One that runs out of steps may have up to 50 meV left. The size correction (after Kumagai and Oba) uses a static permittivity of 2.7 to 3.9 by axis.", "The remaining notes are on the crystal's structure and ground state.", "In a crystal of molecules, the gap in r²SCAN+rVV10 was typically 35 to 45% narrower than by G₀W₀ in our tests."], "caution": "Some of these results are doubtful; see the notes after them.", "structure": {"cell": {"a": 13.526, "b": 14.812, "c": 7.113}, "sites": [["C", "4a", 0, 0.1376, 0], ["C", "4a", 0, 0.1933, 0.1802], ["C", "4a", 0, 0.1878, 0.8101], ["C", "4a", 0, 0.2919, 0.7933], ["C", "4a", 0, 0.3194, 0.5855], ["C", "8b", 0.0538, 0.394, 0.0352], ["C", "8b", 0.087, 0.3336, 0.8963], ["C", "8b", 0.092, 0.0769, 1.0014], ["C", "8b", 0.1211, 0.4402, 0.1473], ["C", "8b", 0.1871, 0.3198, 0.8663], ["C", "8b", 0.2215, 0.4259, 0.1174], ["C", "8b", 0.2546, 0.3668, 0.9782], ["H", "4a", 0, 0.147, 0.2999], ["H", "4a", 0, 0.3929, 0.5741], ["H", "8b", 0.0654, 0.2358, 0.1929], ["H", "8b", 0.0653, 0.2931, 0.5145], ["H", "8b", 0.0926, 0.0324, 0.8796], ["H", "8b", 0.0897, 0.0349, 0.127], ["H", "8b", 0.0968, 0.4861, 0.2567], ["H", "8b", 0.1603, 0.1164, 1.0032], ["H", "8b", 0.1666, 0.1427, 0.4582], ["H", "8b", 0.2129, 0.2733, 0.7588], ["H", "8b", 0.2255, 0.0387, 0.704], ["O", "4a", 0, 0.1428, 0.6672]], "relaxed_in": "r²SCAN+rVV10", "starting_structure": "a measured one from the Crystallography Open Database"}, "values": {"host_band_gap_eV": 4.38, "stable_charges": [1, 0, -1], "transition_levels": [{"charges": "+1/0", "above_valence_band_eV": 1.32, "below_conduction_band_eV": 3.06}, {"charges": "0/-1", "above_valence_band_eV": 3.61, "below_conduction_band_eV": 0.77}], "formation_energy_with_fermi_level_at_valence_band_top_eV": {"+1": 1.63, "0": 2.95, "-1": 6.56}, "formation_energy_with_fermi_level_in_mid_gap_eV": 2.95, "growth_for_these_energies": {"chemical_potentials_from_elements_at_0_K_eV": {"O": -2.56}, "in_equilibrium_with": ["the phases into which the crystal would decompose, in its place", "elemental C", "solid CH₄ from the Materials Project", "solid H₂O from the Materials Project"]}, "unpaired_electrons": {"+1": 1, "0": 0, "-1": 1}, "capture_of_a_carrier": {"charge_before": 1, "captures": "electron", "zero_phonon_line_eV": 3.06, "relaxation_energy_eV": 0.2, "mean_phonon_energy_meV": 127, "huang_rhys_factor": 1.6, "classical_barrier_to_nonradiative_capture_eV": 10.16, "emission_peak_if_radiative_eV": 2.86, "emission_width_at_300_K_eV": 0.38}}, "ground_state": {"method": "r²SCAN+rVV10", "program": "our DFT code", "energy_above_hull_meV_per_atom": 128, "magnetic_order": "none"}, "notes_on_the_results": {"notes": ["Aligned by the mean electrostatic potential, HSE06's valence-band top lies 0.31 eV below r²SCAN+rVV10's, and its conduction-band bottom 0.36 eV above r²SCAN+rVV10's, whose gap is 3.71 eV with the supercell's settings. Unless it is said below, a deep level stays put while those edges move, so its depth changes by that edge's shift.", "At a charge of 0, one H atom nearby moves 1.4 Å towards the site, and then has 1 C at 1.10 Å, while 6 other H atoms move 0.8 to 1.4 Å, and 3 atoms have between them formed 2 C–C bonds of 1.57 Å. At a charge of −1, with one unpaired electron and 69% of the atoms' spin on one C, its nearest C (at first 1.22 Å away) moves about 0.05 Å inwards. At a charge of +1, with one unpaired electron, one H atom nearby moves 1.4 Å towards the site, and then has 1 C at 1.09 Å, while 6 other H atoms move 0.8 to 1.4 Å, and 3 atoms have between them formed 2 C–C bonds of 1.60 Å.", "By these energies the crystal can't form from H₂ and O₂ at 1000 K and 1 bar (−0.71 eV for H and −1.10 eV for O), so, of the growths that its competing phases allow, the one that needs the least of those gases is taken, whether or not it is the best. These energies put the crystal 128 meV per atom above its competing phases of other formulas, so it is taken as level with them, which narrows the chemical potentials' range or fixes them.", "At a charge of +1 the defect can capture an electron from the conduction-band bottom, which frees 3.06 eV. The atoms then move, by 0.9 amu^½ Å in mass-weighted distance, and give 0.20 eV to phonons, so the emission peaks at 2.86 eV. Of that relaxation, 0.06 eV is the correction for the cell's size, mostly for the ions' polarisation beyond it. The motion and its forces are only those within the cell. By the forces that set off that motion, the phonons' mean energy is 127 meV, and so the Huang–Rhys factor is 1.6. That makes the band 0.38 eV wide at half its height in the cold, and 0.38 eV at 300 K. The two states' parabolas cross 10.2 eV up, which is the classical barrier to capture without light. Any error in HSE06's gap passes into these energies. Stiff modes rule the phonons' mean energy, so the Huang–Rhys factor is a lower bound. The electron is taken from its band's edge, though by this method it first traps itself in this crystal, by 0.19 eV, which would lower the zero-phonon line by as much. In our tests in GaN, this method's emission peaks were 0.15 to 0.9 eV too low.", "With the Fermi level at the valence-band top, the formation energy is 3.01 eV at a charge of +2 and 12.81 eV at −2. By these runs those charges are never stable, and in a larger cell the defect may not keep them.", "No growth is in equilibrium with so unstable a crystal. Its own atoms' chemical potentials are on average 0.13 eV higher than those that are used, and one element's may be many times that, which would shift the formation energies, but not the levels.", "Only the nearest neighbours are listed, so longer bonds may be left out. HSE06 often makes so wide a gap too narrow, by a few tenths of an eV or, in the widest, by over 2 eV, so levels may lie further from one edge or both than is given, and one just inside the true gap may be missed. The edges' error also passes into the formation energies of charged states, and of those with a shallow or localised carrier.", "The remaining notes are on the crystal's structure and ground state.", "Its volume ends 7% smaller than in the measured structure from which it began. The calculation leaves out thermal and zero-point expansion."]}, "run_times": {"this_property": ["Our DFT code, r²SCAN single point, 2 runs (80 atoms): 11 s (16 k-points) and 26 s (54 k-points) on 16 vCPUs (AMD EPYC).", "Our DFT code, r²SCAN single point with band energies, 3 runs (80 atoms): from 16 s (16 k-points, bands at 28 k-points) to 32 s (16 k-points, bands at 41 k-points) on 16 vCPUs, summing to 75 s.", "Our DFT code, HSE06 single point with band energies (80 atoms, 8 k-points, bands at 3 k-points): 2.8 min on 32 vCPUs (AMD EPYC).", "Our DFT code, r²SCAN DFPT Γ-point phonons, permittivity and Born charges with their ground state (80 atoms, 16 k-points, further k-points of its own for the field's response): 3.1 min on 16 vCPUs (AMD EPYC).", "pydefect, finite-size charge corrections, 14 runs: 2 to 4 s each on 4 vCPUs, summing to 34 s.", "Its runs, timed or not, include those on the perfect crystal, and any on an element, but not those behind its hull of competing phases."]}}